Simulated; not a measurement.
{"series": "Permittivity and gap: perovskite LaMO₃, as a (001) film at +1% biaxial strain", "what_changes": "M", "about": "These values are gathered from the members' own records, and the series may have further members that aren't given here. A pair of members is compared in the methods that have both. The methods disagree on it if two put it in opposite orders, each by more than any stated margin, and it's otherwise too close to tell if one is within that margin. Signs are counted likewise. A percentage is null where the mean size is within the margin. Agreement between methods doesn't show that they're right.", "quantities": [{"quantity": "1000 over the static permittivity normal to the film", "methods_and_checks": ["DFT in VASP at 0 K, in small ordered cells, from structures that the learned potential PET-MAD proposed. Each functional has its own relaxations. A ferroelectric cell's permittivity is that of one frozen domain. So a dopant or strain that makes it more polar can lower it here, and yet raise it at room temperature, by bringing the Curie point nearer. No such permittivity has a check against measurements. Of the checks against measurements that bear on such cells, r²SCAN+rVV10 passed 2 and missed 1, as the members' records say."], "members": [{"member": "Al", "r²SCAN+rVV10": 40.2, "PBEsol": 39.4, "LDA": 41.3}, {"member": "Lu", "r²SCAN+rVV10": 37.7, "PBEsol": 36.7, "LDA": 38.7}, {"member": "Sc", "r²SCAN+rVV10": 34.6, "PBEsol": 33.2, "LDA": 35.1}], "agreement": {"margin": 0.5, "all methods": {"on_each_member's_sign": {"agree": 3, "disagree": 0}, "on_each_pair's_order": {"agree": 3, "disagree": 0}}, "PBEsol against r²SCAN+rVV10": {"on_each_member's_sign": {"agree": 3, "disagree": 0}, "on_each_pair's_order": {"agree": 3, "disagree": 0}, "mean_difference": -1.07, "mean_absolute_difference_as_percent_of_the_mean_size": 2.8, "mean_absolute_difference_in_changes_between_members_as_percent_of_their_mean_size": 10.7}, "LDA against r²SCAN+rVV10": {"on_each_member's_sign": {"agree": 3, "disagree": 0}, "on_each_pair's_order": {"agree": 3, "disagree": 0}, "mean_difference": 0.867, "mean_absolute_difference_as_percent_of_the_mean_size": 2.3, "mean_absolute_difference_in_changes_between_members_as_percent_of_their_mean_size": 10.7}}}, {"quantity": "1000 over the mean static permittivity", "methods_and_checks": ["DFT in VASP at 0 K, in small ordered cells, from structures that the learned potential PET-MAD proposed. Each functional has its own relaxations. A ferroelectric cell's permittivity is that of one frozen domain. So a dopant or strain that makes it more polar can lower it here, and yet raise it at room temperature, by bringing the Curie point nearer. No such permittivity has a check against measurements. Of the checks against measurements that bear on such cells, r²SCAN+rVV10 passed 2 and missed 1, as the members' records say."], "members": [{"member": "Al", "r²SCAN+rVV10": 36.5, "PBEsol": 35.6, "LDA": 37.7}, {"member": "Lu", "r²SCAN+rVV10": 32.7, "PBEsol": 31.0, "LDA": 32.9}, {"member": "Sc", "r²SCAN+rVV10": 31.9, "PBEsol": 30.0, "LDA": 31.6}], "agreement": {"margin": 0.5, "all methods": {"on_each_member's_sign": {"agree": 3, "disagree": 0}, "on_each_pair's_order": {"agree": 3, "disagree": 0}}, "PBEsol against r²SCAN+rVV10": {"on_each_member's_sign": {"agree": 3, "disagree": 0}, "on_each_pair's_order": {"agree": 3, "disagree": 0}, "mean_difference": -1.5, "mean_absolute_difference_as_percent_of_the_mean_size": 4.5, "mean_absolute_difference_in_changes_between_members_as_percent_of_their_mean_size": 21.7}, "LDA against r²SCAN+rVV10": {"on_each_member's_sign": {"agree": 3, "disagree": 0}, "on_each_pair's_order": {"agree": 3, "disagree": 0}, "mean_difference": 0.367, "mean_absolute_difference_as_percent_of_the_mean_size": 1.7, "mean_absolute_difference_in_changes_between_members_as_percent_of_their_mean_size": 32.6}}}, {"quantity": "the permittivity between fields of ±1 MV/cm normal to the film", "methods_and_checks": ["DFT in VASP at 0 K, in small ordered cells, from structures that the learned potential PET-MAD proposed. Each functional has its own relaxations. For such cells it has no check against measurements."], "members": [{"member": "Al", "r²SCAN+rVV10": 24.9, "PBEsol": 25.4, "LDA": 24.2}, {"member": "Lu", "r²SCAN+rVV10": 26.6, "PBEsol": 27.7, "LDA": 26.1}, {"member": "Sc", "r²SCAN+rVV10": 28.7, "PBEsol": 30.4, "LDA": 28.7}], "agreement": {"margin": 0.9, "all methods": {"on_each_member's_sign": {"agree": 3, "disagree": 0}, "on_each_pair's_order": {"agree": 3, "disagree": 0}}, "PBEsol against r²SCAN+rVV10": {"on_each_member's_sign": {"agree": 3, "disagree": 0}, "on_each_pair's_order": {"agree": 3, "disagree": 0}, "mean_difference": 1.1, "mean_absolute_difference_as_percent_of_the_mean_size": 4.1, "mean_absolute_difference_in_changes_between_members_as_percent_of_their_mean_size": 31.6}, "LDA against r²SCAN+rVV10": {"on_each_member's_sign": {"agree": 3, "disagree": 0}, "on_each_pair's_order": {"agree": 3, "disagree": 0}, "mean_difference": -0.4, "mean_absolute_difference_as_percent_of_the_mean_size": 1.5, "mean_absolute_difference_in_changes_between_members_as_percent_of_their_mean_size": 18.4}}}, {"quantity": "the gap, in eV", "methods_and_checks": ["DFT in VASP at 0 K, in small ordered cells, from structures that the learned potential PET-MAD proposed. Each functional has its own relaxations, but for the hybrids and any G₀W₀, which are on the r²SCAN+rVV10 structures. Of the checks against measurements that bear on such cells, HSE06 passed 1 and missed none, as the members' records say."], "members": [{"member": "Al", "r²SCAN+rVV10": 4.06, "PBEsol": 3.62, "LDA": 3.61, "HSE06": 5.02, "dielectric-dependent hybrid": 5.4}, {"member": "Lu", "r²SCAN+rVV10": 5.11, "PBEsol": 4.51, "LDA": 4.44, "HSE06": 6.59, "dielectric-dependent hybrid": 6.98}, {"member": "Sc", "r²SCAN+rVV10": 4.49, "PBEsol": 3.92, "LDA": 3.87, "HSE06": 5.85, "dielectric-dependent hybrid": 6.05}], "agreement": {"margin": 0.02, "all methods": {"on_each_member's_sign": {"agree": 3, "disagree": 0}, "on_each_pair's_order": {"agree": 3, "disagree": 0}}, "PBEsol against r²SCAN+rVV10": {"on_each_member's_sign": {"agree": 3, "disagree": 0}, "on_each_pair's_order": {"agree": 3, "disagree": 0}, "mean_difference": -0.537, "mean_absolute_difference_as_percent_of_the_mean_size": 11.8, "mean_absolute_difference_in_changes_between_members_as_percent_of_their_mean_size": 15.2}, "LDA against r²SCAN+rVV10": {"on_each_member's_sign": {"agree": 3, "disagree": 0}, "on_each_pair's_order": {"agree": 3, "disagree": 0}, "mean_difference": -0.58, "mean_absolute_difference_as_percent_of_the_mean_size": 12.7, "mean_absolute_difference_in_changes_between_members_as_percent_of_their_mean_size": 21.0}, "HSE06 against r²SCAN+rVV10": {"on_each_member's_sign": {"agree": 3, "disagree": 0}, "on_each_pair's_order": {"agree": 3, "disagree": 0}, "mean_difference": 1.27, "mean_absolute_difference_as_percent_of_the_mean_size": 27.8, "mean_absolute_difference_in_changes_between_members_as_percent_of_their_mean_size": 49.5}, "dielectric-dependent hybrid against r²SCAN+rVV10": {"on_each_member's_sign": {"agree": 3, "disagree": 0}, "on_each_pair's_order": {"agree": 3, "disagree": 0}, "mean_difference": 1.59, "mean_absolute_difference_as_percent_of_the_mean_size": 34.9, "mean_absolute_difference_in_changes_between_members_as_percent_of_their_mean_size": 50.5}}}]}